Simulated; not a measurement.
{"formula": "BaLaAuSeS2", "space_group": "Cmcm", "property": "point defect", "of": {"defect": "K on Ba's site"}, "method": {"name": "r²SCAN+rVV10 supercell at one k-point, searched from several starting structures in PBEsol, corrected for its size, and set against HSE06's band edges", "program": "VASP 6.6.1, with our DFT code for the band edges and the permittivity, and pydefect 0.10.1 for the correction", "known_error": "Twenty-four acceptors' levels were 0.26 eV from measured ones on average, and mostly too deep, and localised holes were up to 0.8 eV too deep; formation energies were 0.5 eV off for Schottky and Frenkel pairs, nearly all in halides, and a like calculation of neutral oxygen vacancies was 0.8 eV off."}, "notes": ["Charges from +1 to −1 were calculated, in a supercell of 60 atoms whose images lie 10.9 Å apart. There, at one mean-value k-point, away from Γ, VASP relaxed ten defect structures with PBEsol, and then, with r²SCAN+rVV10, the best at each charge that the defect held. A relaxation stops, often at its first step in the second functional, once it is predicted to gain under 4 meV more in the first or 8 meV in the second, and that gain is counted. One that runs out of steps may have up to 50 meV left. The size correction (after Kumagai and Oba) uses a static permittivity of 12.2 to 19.1 by axis.", "The remaining notes are on the crystal's structure and ground state.", "The gap in r²SCAN+rVV10 is typically 20 to 30% too narrow, by our tests."], "caution": "Some of these results are doubtful; see the notes after them.", "structure": {"cell": {"a": 4.231, "b": 13.939, "c": 10.941}, "sites": [["Ba", "4c", 0, 0.2414, 0.25], ["La", "4a", 0, 0, 0], ["Au", "4c", 0, 0.5334, 0.25], ["Se", "4c", 0, 0.9139, 0.25], ["S", "8f", 0, 0.3636, 0.5637]], "relaxed_in": "r²SCAN+rVV10", "starting_structure": "a calculated one from the Open Quantum Materials Database"}, "values": {"host_band_gap_eV": 2.43, "stable_charges": [0, -1], "further_charges_may_be_stable": true, "transition_levels": [{"charges": "0/-1", "above_valence_band_eV": 0.13, "below_conduction_band_eV": 2.31}], "formation_energy_with_fermi_level_at_valence_band_top_eV": {"+1": 1.82, "0": 0.91, "-1": 1.03}, "formation_energy_with_fermi_level_in_mid_gap_eV": -0.18, "growth_for_these_energies": {"favours_the_defect": "most", "chemical_potentials_from_elements_at_0_K_eV": {"K": -2.31, "Ba": -4.57}, "in_equilibrium_with": ["the phases into which the crystal would decompose, in its place", "elemental Au", "solid BaSe from the Materials Project", "solid LaS₂ from the Materials Project", "solid BaAu₂S₂", "solid KLa₅S₈ (structure by analogy)", "solid LaSeS from the Materials Project"]}, "unpaired_electrons": {"0": 1, "-1": 0}}, "ground_state": {"method": "r²SCAN+rVV10", "program": "our DFT code", "energy_above_hull_meV_per_atom": 44, "magnetic_order": "none"}, "notes_on_the_results": {"notes": ["Aligned by the mean electrostatic potential, HSE06's valence-band top lies 0.32 eV below r²SCAN+rVV10's, and its conduction-band bottom 0.15 eV above r²SCAN+rVV10's, whose gap is 1.95 eV with the supercell's settings. These values leave out spin–orbit coupling, which narrows the ground state's gap by 0.02 eV. Unless it is said below, a deep level stays put while those edges move, so its depth changes by that edge's shift.", "At the level (0/−1) the hole is localised on and around one Au (one with 2 S and 2 Se neighbours), though it is at the point of spreading. Its energy is taken from the orbital that it empties, in the distorted cell with that orbital filled, since r²SCAN would spread it out, and moves with the valence-band top from r²SCAN to HSE06. In our tests holes that spread this far over their neighbours came out 0.2 to 0.3 eV too deep in a cell of the usual size. So this acceptor may really be shallow. It isn't known whether the defect can turn positive, since no starting structure put a second hole into the first one's distortion.", "At a charge of −1, it has 2 Se at 3.21 Å, 6 S at 3.32 to 3.88 Å and 2 Au at 3.54 Å, where Ba had 2 Se at 3.20 Å, 6 S at 3.28 to 3.83 Å and 2 Au at 3.59 Å. At a charge of 0 the defect has the localised hole. 32% of its orbital is on one Au, with 30% in all on two S nearby. The Au's 2 bonds to S, of 2.47 Å, shorten by 0.04 Å, and its 2 bonds to Se, of 2.70 Å, shorten by between 0.05 and 0.08 Å.", "These energies put the crystal 44 meV per atom above its competing phases of other formulas, so it is taken as level with them, which narrows the chemical potentials' range or fixes them.", "Much of the conduction-band bottom lies on La, whose 4f levels r²SCAN+rVV10 misplaces, so the defect's levels are less sure than usual.", "These further numbers aren't settled. The distortion that traps the hole costs 0.48 eV, so that its light would peak at 1.83 eV.", "With the Fermi level less than 1.40 eV below the conduction-band bottom its energy is below zero, so it would form until it had pushed the Fermi level back.", "Only the nearest neighbours are listed, so longer bonds may be left out. HSE06 often makes so wide a gap too narrow, by a few tenths of an eV or, in the widest, by over 2 eV, so levels may lie further from one edge or both than is given, and one just inside the true gap may be missed. The edges' error also passes into the formation energies of charged states, and of those with a shallow or localised carrier."]}, "run_times": {"this_property": ["Our DFT code, r²SCAN single point, 2 runs (12 atoms): 14 s (48 k-points) and 22 s (144 k-points) on 4 vCPUs (AMD EPYC).", "Our DFT code, r²SCAN single point with band energies (12 atoms, 48 k-points, bands at 52 k-points): 9 s on 16 vCPUs (AMD EPYC).", "Our DFT code, r²SCAN single point with band energies, 2 runs (12 atoms, 48 k-points, bands at 8 k-points): 10 to 19 s each on 4 vCPUs (AMD EPYC).", "Our DFT code, HSE06 single point with band energies (12 atoms, 48 k-points, bands at 2 k-points): 3.4 min on 16 vCPUs (AMD EPYC).", "Our DFT code, r²SCAN single point with band energies (12 atoms, 81 k-points, bands at 4 k-points): 12 s on 4 vCPUs (AMD EPYC).", "Our DFT code, r²SCAN DFPT Γ-point phonons, permittivity and Born charges with their ground state (12 atoms, 81 k-points, further k-points of its own for the field's response): 57 s on 16 vCPUs (AMD EPYC).", "pydefect, finite-size charge corrections, 15 runs: 2 to 5 s each on 4 vCPUs, summing to 42 s.", "Its runs, timed or not, include those on the perfect crystal, and any on an element, but not those behind its hull of competing phases."]}}